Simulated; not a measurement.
{"formula": "Li3Mg2SbS6", "space_group": "C2/m", "property": "relaxed structure and formation energy", "method": {"name": "r²SCAN", "program": "dft", "known_error": "On compounds other than oxides and halides in our tests, it missed measured formation enthalpies by 0.06 eV per atom and volumes by 1.6% on average. Its competing phases and elements may have used any of our builds. Put on one zero, their energies agreed within 0.13 meV per atom in nine of ten, but about one magnetic run in fifty ended in another state."}, "notes": ["A learned potential took the relaxation's first steps, and DFT finished it. No distortion of lower symmetry was looked for, except any that an order of spins or orbitals brings, so the crystal may be unstable against one.", "The values with spin–orbit coupling rest on a further run, with no atom moved. All the others leave it out.", "The hull is built from a list of measured and predicted phases of these elements, in the same method. Most of those were relaxed by a learned potential and then loosely by DFT, which in a few left the potential's cell as it was.", "A label such as Li1 counts that element's sites, in the structure's order.", "The formation energy is relative to bcc Li, hcp Mg, rhombohedral Sb and orthorhombic S₈.", "Our list of phases has no other structure of this formula, so none was compared.", "The gap in r²SCAN is typically 20 to 30% too narrow, by our tests."], "values": {"formation_energy_eV_per_atom": -1.207, "energy_above_hull_meV_per_atom": 16, "cohesive_energy_eV_per_atom": 3.58, "band_gap_eV": 1.3, "gap_is_direct": false, "least_direct_gap_eV": 1.41, "density_g_per_cm3": 2.96, "volume_Å3_per_atom": 17.96, "magnetic_order": "none", "formation_energy_with_spin_orbit_eV_per_atom": -1.204, "band_gap_with_spin_orbit_eV": 1.31, "least_direct_gap_with_spin_orbit_eV": 1.42, "dimensions_of_bonding": 3, "is_polar": false, "nearest_neighbours_Å": {"Sb–S": 2.5, "Li–S": 2.54, "Mg–S": 2.6}, "neighbours": {"Li1": "6 S (4 at 2.64 and 2 at 2.72 Å) [LiS₆ octahedron, angles 85 to 95°]", "Li2": "6 S (2 at 2.54, 2 at 2.61 and 2 at 2.87 Å) [LiS₆ octahedron, uneven bonds, angles 86 to 99°]", "Mg": "6 S (4 at 2.60 and 2 at 2.62 Å) [MgS₆ octahedron, angles 85 to 93°]", "Sb": "6 S (2 at 2.50 and 4 at 2.51 Å) [SbS₆ octahedron]", "S1": "1 Sb at 2.50 Å, 3 Li (2 at 2.54 and 1 at 2.72 Å) and 2 Mg at 2.60 Å", "S2": "1 Sb at 2.51 Å, 2 Mg at 2.60 and 2.62 Å and 3 Li (1 at 2.61, 1 at 2.64 and 1 at 2.87 Å)"}, "shortest_distances_of_other_pairs_Å": {"Li–Li": 3.31, "Li–Sb": 3.63, "Mg–Mg": 3.66, "Mg–Sb": 3.67, "Li–Mg": 3.73}, "lowest_mixture_of_other_formulas": [{"formula": "Li3SbS4", "space_group": "Pmn2_1", "share_of_atoms": 0.667, "formation_energy_eV_per_atom": -0.995, "structure_is_from": "the Materials Project"}, {"formula": "MgS", "space_group": "Fm-3m", "share_of_atoms": 0.333, "formation_energy_eV_per_atom": -1.677, "structure_is_from": "the Materials Project"}], "energy_above_that_mixture_meV_per_atom": 16}, "structure": {"cell": {"a": 6.375, "b": 11.073, "c": 6.455, "beta": 108.94}, "sites": [["Li", "2a", 0, 0, 0], ["Li", "4g", 0, 0.3507, 0], ["Mg", "4h", 0, 0.1684, 0.5], ["Sb", "2d", 0, 0.5, 0.5], ["S", "4i", 0.2529, 0, 0.7326], ["S", "8j", 0.2375, 0.3399, 0.739]], "relaxed_in": "r²SCAN", "before_relaxation": {"source": "a guess, made by putting other elements into another crystal's structure, and relaxing or resizing it with learned potentials", "space_group": "C2/m", "cell": {"a": 6.372, "b": 11.082, "c": 6.454, "beta": 108.92}, "sites": [["Li", "2a", 0, 0, 0], ["Li", "4g", 0, 0.3502, 0], ["Mg", "4h", 0, 0.1681, 0.5], ["Sb", "2d", 0, 0.5, 0.5], ["S", "4i", 0.2529, 0, 0.7329], ["S", "8j", 0.2378, 0.3397, 0.739]]}}, "notes_on_the_results": {"notes": ["Through its 6 S, each Li shares edges with 6 Li, 4 Mg and 2 Sb, and corners with 4 Mg and 2 Sb. Through its 6 S, Mg shares edges with 6 Li, 3 Mg and 3 Sb, and corners with 6 Li. Through its 6 S, Sb shares edges with 6 Li and 6 Mg, and corners with 6 Li.", "The relaxed crystal is itself among the listed phases, one built by analogy with a form of Na₃Mg₂SbS₆.", "No moments survive from a start with parallel spins.", "The band gap is indirect, from the zone-boundary point k = (0, 1, 0) to a point near k = (0.64, 0, −0.5). The least direct gap lies at a point near k = (0.65, 0.02, −0.55). Here k is in the reciprocal axes of the conventional cell."]}, "run_times": {"relaxation_and_ground_state": ["The learned potential PET-MAD, first guess at the structure, which DFT may not use (12 atoms): 13 s on 4 vCPUs (AMD EPYC).", "r²SCAN single point, 3 runs (12 atoms): from 6 s (3×3×3 k-mesh) to 9 s (192 k-points) on 4 vCPUs, summing to 23 s.", "r²SCAN relaxation (12 atoms, 36 k-points, 4 steps): 8 s on 4 vCPUs (AMD EPYC).", "r²SCAN single point with band energies, 2 runs (12 atoms, 36 k-points): 4 s (bands at 92 k-points) and 6 s (bands at 119 k-points) on 16 vCPUs.", "r²SCAN single point with band energies (12 atoms, 36 k-points, bands at 51 k-points): 13 s on 4 vCPUs (Intel Xeon).", "r²SCAN+SOC single point with band energies (12 atoms, 3×3×3 k-mesh, bands at 13 k-points): 6 s on 16 vCPUs (AMD EPYC).", "Together these used 8.1 vCPU-minutes."]}}